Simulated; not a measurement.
{"formula": "LaPt7Sb2P2", "space_group": "I4/mmm", "property": "orbital make-up of the electronic states", "method": {"name": "r²SCAN, with Löwdin's projections of the states", "program": "our DFT code", "known_error": "In our tests on 61 crystals, our DFT code and VASP agreed within 0.05 eV on a centre and 1 point on a share nine times in ten, but another choice of orbitals often changes a share by 10 to 60% of itself, and typically moves a centre by 0.1 eV, or by 0.3 for an early metal's d and 0.7 for a metal's p."}, "notes": ["Our DFT code projects the states on free atoms' orbitals, made orthogonal by Löwdin's method, and our own script averages over energy, so counts and shares are approximate.", "A shell's centre is the mean energy of the middle 80% of its filled states, over all its element's atoms, and its marks are the means around their 10% and 90% points. Its count includes its share of the bonds, so a formally empty shell has one too.", "Energies are from the Fermi level, and states are counted down to −12 eV, or −17 for La 5d, Sb 5s, Sb 5p and P 3p. A shell may have gaps between its marks, so its centre is a mean and needn't be a level. Weight in a distant band can pull a mark far out, and the centre too.", "Densities of states are of both spins, and are converged to about 5%, except beside narrow peaks and in dips. Those at the Fermi level are averaged over about 0.1 eV, so beside a steep edge they take in its tail.", "The rest of the states lies in shells that aren't named, such as most elements' outer s, or in no orbital, as between the atoms. Most metals' empty p shells aren't projected on, so their neighbours' counts and shares take in part of that weight.", "The d shell of La is wide enough to take in part of the neighbours' states, so its weight in the filled states and at the Fermi level can be too high.", "The f shell of La is empty in the free atom, so its count is mixed in from other states, and its weight in the filled states and at the Fermi level depends much on the projection.", "These states are calculated without spin–orbit coupling, which would split Pt 5d and Sb 5p."], "values": {"filled_shells": {"La 5d": {"electrons_per_atom": 2.4, "centre_eV": -3.92, "lower_mark_eV": -6.2, "upper_mark_eV": -1.1}, "La 4f": {"electrons_per_atom": 0.3, "centre_eV": -3.23, "lower_mark_eV": -5.0, "upper_mark_eV": -1.4}, "Pt 5d": {"electrons_per_atom": 8.8, "centre_eV": -3.72, "lower_mark_eV": -6.0, "upper_mark_eV": -2.0}, "Sb 5s": {"electrons_per_atom": 1.8, "centre_eV": -9.25, "lower_mark_eV": -11.1, "upper_mark_eV": -3.0}, "Sb 5p": {"electrons_per_atom": 3.1, "centre_eV": -3.42, "lower_mark_eV": -6.3, "upper_mark_eV": -0.7}, "P 3p": {"electrons_per_atom": 3.4, "centre_eV": -5.35, "lower_mark_eV": -7.4, "upper_mark_eV": -1.4}}, "states_at_the_fermi_level_per_eV_per_atom": 0.35, "mean_states_per_eV_per_atom_in_ranges_from_the_fermi_level": {"−1.5 to 0 eV": 0.36, "−0.3 to 0 eV": 0.31, "0 to 0.3 eV": 0.34, "0 to 1.5 eV": 0.41}, "shares_at_the_fermi_level_percent": {"Pt 5d": 35, "Sb 5p": 21, "P 3p": 15, "La 5d": 5, "Sb 5s": 4, "La 4f": 1, "the rest": 19}, "states_at_the_fermi_level_per_eV_per_atom_of_its_element": {"La 5d": 0.2, "La 4f": 0.031, "Pt 5d": 0.21, "Sb 5s": 0.077, "Sb 5p": 0.44, "P 3p": 0.32}}, "structure": {"cell": {"a": 3.978, "c": 29.834}, "sites": [["La", "2a", 0, 0, 0], ["Pt", "2b", 0, 0, 0.5], ["Pt", "4e", 0, 0, 0.3019], ["Pt", "8g", 0, 0.5, 0.0794], ["Sb", "4e", 0, 0, 0.2121], ["P", "4e", 0, 0, 0.3786]], "relaxed_in": "r²SCAN", "starting_structure": "a calculated one from the Alexandria database"}, "ground_state": {"method": "r²SCAN", "program": "our DFT code", "energy_above_hull_meV_per_atom": 122, "magnetic_order": "none"}, "notes_on_the_results": {"notes": ["Within 1.5 eV of the Fermi level the density of states, per eV and atom and averaged over about 0.1 eV, is highest (0.65) at the lower end of that range. Within 1.5 eV of the Fermi level it is lowest (0.27) at −0.80 eV."]}, "run_times": {"this_property": ["Our DFT code, r²SCAN single point with density of states (12 atoms, 9×9×9 k-mesh, 17×17×17 k-mesh for the density of states): 1.9 min on 16 vCPUs (Intel Xeon)."]}}